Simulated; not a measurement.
{"formula": "Sn3N4", "space_group": "Fd-3m", "property": "point defect", "of": {"defect": "interstitial N"}, "method": {"name": "HSE06 supercell at one k-point, with the atoms held where r²SCAN left them after a search in PBEsol, and corrected for its size", "program": "VASP 6.6.1, with our DFT code for the band gap and the permittivities, and pydefect 0.10.1 for the correction"}, "notes": ["VASP then ran HSE06 on four of the defect's structures and on the perfect cell, with the atoms held. Those are the states that were stable in r²SCAN or might become so, and the hybrid hasn't tested any other charge. The valence-band top is the perfect cell's highest level, moved by r²SCAN's step from its k-point to the true top, and the gap of 1.6 eV is HSE06's by our DFT code. These values leave out spin–orbit coupling, which hardly changes the ground state's gap.", "The search stops at a charge of +3, though the defect has more electrons to lose. So a level may be missing where the Fermi level is low.", "Each charge's spin was chosen at a k-point that splits degenerate levels, and in PBEsol unless another came close there, so a higher one may be the true one. Only its likeliest places were calculated, so a lower one may have been missed. Only the nearest neighbours are listed, so longer bonds may be left out."], "caution": "Some of these results are doubtful; see the notes after them.", "structure": {"origin_choice": 2, "cell": {"a": 9.037}, "sites": [["Sn", "8a", 0.125, 0.125, 0.125], ["Sn", "16d", 0.5, 0.5, 0.5], ["N", "32e", 0.259, 0.259, 0.259]], "relaxed_in": "r²SCAN", "starting_structure": "a calculated one from the Materials Project"}, "values": {"host_band_gap_eV": 1.64, "stable_charges": [3, 2, 1, 0], "further_charges_may_be_stable": true, "transition_levels": [{"charges": "+3/+2", "above_valence_band_eV": 0.92, "below_conduction_band_eV": 0.72}, {"charges": "+2/+1", "above_valence_band_eV": 0.95, "below_conduction_band_eV": 0.69}, {"charges": "+1/0", "above_valence_band_eV": null, "below_conduction_band_eV": null}]}, "ground_state": {"method": "r²SCAN", "program": "our DFT code", "energy_above_hull_meV_per_atom": 89, "magnetic_order": "none"}, "notes_on_the_results": {"notes": ["Charges from +3 to −3 were calculated, in a supercell of 84 atoms whose images lie 11.1 Å apart. There, at one mean-value k-point, away from Γ, VASP relaxed 29 defect structures with PBEsol, and then, with r²SCAN, the best at each charge that the defect held. A relaxation stops, often at its first step in the second functional, once it is predicted to gain under 4 meV more in the first or 8 meV in the second, and that gain is counted. One that runs out of steps may have up to 50 meV left. The size correction (after Kumagai and Oba) uses a static permittivity of 15.4.", "As the Fermi level rises through the gap, the defect's charge goes from +3 to +2, then +1, then 0. (+3/+2) lies 0.92 eV above the valence-band top and 0.72 eV below the conduction-band bottom. (+2/+1) lies 0.95 eV above the valence-band top and 0.69 eV below the conduction-band bottom. (+1/0) isn't settled: at a charge of 0, a further electron may well be held like the one before it, but this method can't show by how much. It isn't known whether the defect can turn negative.", "Counting from the valence-band top, the study from r²SCAN's energies, in the same gap, has (+3/+2) at 0.77 eV; (+2/+1) at 1.05 eV; (+1/0) not settled.", "At a charge of +1, with two unpaired electrons and 70% of the atoms' spin on two N, it has 1 N at 1.25 Å. At a charge of +2, with one unpaired electron and 69% of the atoms' spin on two N, it has 1 N at 1.20 Å, and one N atom has moved 0.7 Å away from it. At a charge of +3, it has 2 N at 1.34 Å.", "At a charge of +3, HSE06 leaves a force of 1.7 eV/Å, net of any in the perfect cell, on an atom, so that state might gain up to some tenths of an eV by relaxing.", "These further numbers aren't settled. By HSE06's own states, at +3, +2, +1 and 0, (+1/0) lies 0.06 eV inside the conduction band.", "The charge +2 is stable by only 0.01 eV, which is within this method's error, so it may not be stable at all.", "The remaining notes are on the crystal's structure and ground state.", "At its size, the gap in r²SCAN is typically 20 to 40% too narrow, by our tests, and can be under half the real one."], "on_the_method": {"known_error": "This sort of defect wasn't checked systematically, but donors' levels deeper than 0.1 eV were 0.3 eV from measured ones on average, and anion vacancies' 0.5 eV."}}, "run_times": {"this_property": ["Our DFT code, HSE06 single point with band energies (14 atoms, 5×5×5 k-mesh, bands at 1 k-point): 50 s on 16 vCPUs (AMD EPYC).", "Our DFT code, r²SCAN single point with band energies (14 atoms, 5×5×5 k-mesh, bands at 4 k-points): 6 s on 4 vCPUs (AMD EPYC).", "Our DFT code, r²SCAN DFPT Γ-point phonons, permittivity and Born charges with their ground state (14 atoms, 5×5×5 k-mesh, 7×7×7 k-mesh for the density and further k-points of its own for the field's response): 85 s on 4 vCPUs (AMD EPYC 9R45).", "pydefect, finite-size charge corrections, 37 runs: 2 to 4 s each on 4 vCPUs, summing to 96 s.", "Its runs, timed or not, include those on the perfect crystal, and the semilocal search for the defect's structures."]}}